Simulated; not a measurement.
{"formula": "CrTiSnO6", "space_group": "P4_2nm", "property": "Bader charges", "method": {"name": "r²SCAN+U (U = 1 eV on Cr and 1.4 eV on Ti), with Bader's analysis of the density", "program": "our DFT code", "known_error": "In our tests on over 100 crystals, our DFT code's and VASP's mean charges of an element differed by 0.01 e in the median, and by about 0.3 e at most, in perchlorates, where our DFT code's match a calculation with all the electrons."}, "notes": ["A Bader charge is not an oxidation state: in a salt it's usually smaller, and in an alloy it also counts how the atoms share the space.", "Our own script averages the atoms' charges, and gives any maximum of the density on a bond between two like atoms of a non-metal or metalloid to those atoms.", "The values leave out spin–orbit coupling.", "The remaining notes are on the crystal's structure and ground state.", "r²SCAN+U can choose the wrong magnetic order, or give one to a crystal that really has none."], "caution": "The crystal's structure or ground state is in some doubt; see the notes after the results.", "structure": {"cell": {"a": 4.584, "c": 9.134}, "sites": [["Cr", "2a", 0, 0, 0], ["Ti", "2a", 0, 0, 0.3295], ["Sn", "2a", 0, 0, 0.6675], ["O", "4c", 0.1868, 0.1868, 0.166], ["O", "4c", 0.1991, 0.1991, 0.8433], ["O", "4c", 0.2078, 0.2078, 0.4952]], "relaxed_in": "r²SCAN+U (U = 1 eV on Cr and 1.4 eV on Ti)", "starting_structure": "a calculated one from the Alexandria database"}, "values": {"mean_charges_e": {"Cr": 2.13, "Ti": 2.43, "Sn": 2.61, "O": -1.2}, "mean_basin_volumes_Å3": {"Cr": 6.8, "Ti": 6.8, "Sn": 9.7, "O": 12.1}}, "ground_state": {"method": "r²SCAN+U", "program": "our DFT code", "energy_above_hull_meV_per_atom": 67, "magnetic_order": "ferromagnetic", "kind_of_order_is_decided_in_this_method": false}, "notes_on_the_results": {"notes": ["The remaining notes are on the crystal's structure and ground state.", "The magnetic order is undecided, since the lowest states are too close to rank with confidence.", "The gap depends on the order: in r²SCAN+U and on the same k-points, another state, with opposed spins and no net moment, has a gap that is 0.28 eV wider.", "In our tests on oxides of tetravalent or pentavalent Cr, so narrow a gap in r²SCAN with a U was typically a quarter of HSE06's. So it may be several times too narrow, though the only one that we could set against measurement was too wide."]}, "run_times": {"this_property": ["Our DFT code, r²SCAN+U single point with Bader charges (18 atoms, 200 k-points, spin-polarised): 98 s on 4 vCPUs (AMD EPYC)."]}}